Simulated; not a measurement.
{"formula": "ZrNi6Al6", "space_group": "Immm", "property": "Bader charges", "method": {"name": "r²SCAN, with Bader's analysis of the density", "program": "our DFT code", "known_error": "In our tests on over 100 crystals, our DFT code's and VASP's mean charges of an element differed by 0.01 e in the median, and by about 0.3 e at most, in perchlorates, where our DFT code's match a calculation with all the electrons."}, "notes": ["Sites are numbered by element in the order of the structure's list, and are given only where an element's atoms differ by 0.05 e or more.", "A Bader charge is not an oxidation state: in a salt it's usually smaller, and in an alloy it also counts how the atoms share the space.", "Our own script averages the atoms' charges, and gives any maximum of the density on a bond between two like atoms of a non-metal or metalloid to those atoms.", "Electrons between the atoms, as in an electride, count as an atom's unless the density has a maximum there."], "caution": "The crystal's structure or ground state is in some doubt; see the notes after the results.", "values": {"mean_charges_e": {"Zr": 1.4, "Ni": -1.59, "Al": 1.36}, "charges_of_unlike_sites_e": {"Ni1": -1.46, "Ni2": -1.66, "Al1": 1.13, "Al2": 1.45, "Al3": 1.49}, "mean_basin_volumes_Å3": {"Zr": 14.6, "Ni": 17.0, "Al": 8.6}}, "structure": {"cell": {"a": 4.862, "b": 8.194, "c": 8.458}, "sites": [["Zr", "2a", 0, 0, 0], ["Ni", "4h", 0, 0.2652, 0.5], ["Ni", "8k", 0.25, 0.25, 0.25], ["Al", "4g", 0, 0.3368, 0], ["Al", "4i", 0, 0, 0.3447], ["Al", "4j", 0.5, 0, 0.1877]], "relaxed_in": "r²SCAN", "starting_structure": "a calculated one from the Alexandria database"}, "ground_state": {"method": "r²SCAN", "program": "our DFT code", "energy_above_hull_meV_per_atom": 68, "magnetic_order": "ferromagnetic", "kind_of_order_is_decided_in_this_method": false}, "notes_on_the_results": {"notes": ["The remaining notes are on the crystal's structure and ground state.", "The magnetic order is undecided, since the lowest states are too close to rank with confidence. DFT often gives a metal weak moments that the real one lacks, so this one's may not be real."]}, "run_times": {"this_property": ["Our DFT code, r²SCAN single point with Bader charges (13 atoms, 540 k-points, spin-polarised): 53 s on 16 vCPUs (AMD EPYC)."]}}